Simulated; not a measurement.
{"formula": "C24H30Fe4O14", "space_group": "P-1", "property": "band gap", "method": {"name": "HSE06, without phonons or spin–orbit coupling", "program": "dft", "known_error": "In our tests on 44 magnetic insulators of 3d metals, HSE06 missed the measured gap, mostly an edge of absorption, by 0.7 eV on average, and was usually too wide."}, "notes": ["Coordinates of k are in the reciprocal axes of the conventional cell.", "The remaining notes are on the crystal's structure and ground state.", "r²SCAN+rVV10 can choose the wrong magnetic order, or give one to a crystal that really has none."], "structure": {"cell": {"a": 4.968, "b": 11.872, "c": 12.373, "alpha": 61.89, "beta": 86.18, "gamma": 91.61}, "sites": [["Fe", "2i", 0.0217, 0.1393, 0.3913], ["Fe", "2i", 0.4324, 0.9876, 0.6252], ["H", "2i", 0.1035, 0.8037, 0.1882], ["H", "2i", 0.0983, 0.8034, 0.9859], ["H", "2i", 0.1215, 0.4212, 0.543], ["H", "2i", 0.1309, 0.4808, 0.9471], ["H", "2i", 0.2164, 0.1582, 0.9699], ["H", "2i", 0.2296, 0.0315, 0.8492], ["H", "2i", 0.2863, 0.491, 0.3282], ["H", "2i", 0.3062, 0.6575, 0.3973], ["H", "2i", 0.2896, 0.4183, 0.1659], ["H", "2i", 0.3386, 0.9208, 0.0768], ["H", "2i", 0.3222, 0.4339, 0.8527], ["H", "2i", 0.3299, 0.2753, 0.0755], ["H", "2i", 0.3441, 0.656, -0.006], ["H", "2i", 0.3834, 0.5498, 0.6291], ["H", "2i", 0.4211, 0.315, 0.7114], ["C", "2i", -0.0028, 0.8758, 1.0013], ["C", "2i", 0.0151, 0.0026, 0.8798], ["C", "2i", 0.1045, 0.0244, 0.215], ["C", "2i", 0.122, 0.8938, 0.1018], ["C", "2i", 0.2546, 0.2611, 0.5283], ["C", "2i", 0.3158, 0.3889, 0.5245], ["C", "2i", 0.337, 0.4662, 0.9217], ["C", "2i", 0.392, 0.7019, 0.7627], ["C", "2i", 0.4306, 0.4859, 0.3931], ["C", "2i", 0.4569, 0.3645, 0.0341], ["C", "2i", 0.4924, 0.6179, 0.3819], ["C", "2i", 0.4922, 0.4079, 0.1322], ["O", "2i", 0.0566, 0.9309, 0.7307], ["O", "2i", 0.0704, 0.2567, 0.4644], ["O", "2i", 0.1469, 0.6991, 0.7459], ["O", "2i", 0.2463, 0.9896, 0.487], ["O", "2i", 0.3473, 0.0106, 0.2327], ["O", "2i", 0.3933, 0.1696, 0.5916], ["O", "2i", 0.4459, 0.1993, 0.3019]], "relaxed_in": "r²SCAN+rVV10", "starting_structure": "a measured one from the Crystallography Open Database"}, "values": {"band_gap_eV": 1.62, "gap_type": "direct", "valence_top_at": "zone-boundary point k = (0.5, −0.5, 0)", "conduction_bottom_at": "zone-boundary point k = (0.5, −0.5, 0)", "least_direct_gap_eV": 1.62}, "ground_state": {"method": "r²SCAN+rVV10", "program": "dft", "energy_above_hull_meV_per_atom": 104, "band_gap_eV": 0.81, "magnetic_order": "antiferromagnetic"}, "notes_on_the_results": {"notes": ["The conduction bands are as low at the zone-boundary point k = (0.5, 0.5, 0.5), to within 0.01 eV."]}, "run_times": {"this_property": ["HSE06 single point with band energies (72 atoms, 16 k-points, bands at 4 k-points, spin-polarised): 2.1 min on 32 vCPUs (AMD EPYC)."]}}